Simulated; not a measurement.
{"formula": "Rb3Ag3P2", "space_group": "R-3m", "property": "band gap", "method": {"name": "HSE06, without phonons or spin–orbit coupling, but for the values that name the coupling", "program": "dft", "known_error": "In our tests on 80 compounds of Cu or Ag, HSE06 missed the measured gap by 0.35 eV on average, and was usually too narrow."}, "notes": ["Coordinates of k are in the reciprocal axes of the conventional cell."], "structure": {"cell": {"a": 6.054, "c": 21.081}, "sites": [["Rb", "3a", 0, 0, 0], ["Rb", "6c", 0, 0, 0.4072], ["Ag", "9d", 0.5, 0, 0.5], ["P", "6c", 0, 0, 0.2481]], "relaxed_in": "r²SCAN+rVV10", "starting_structure": "a calculated one, made by putting other elements into a structure from the Materials Project or the Crystallography Open Database and relaxing it with the learned potential PET-OMat"}, "values": {"band_gap_eV": 2.0, "gap_type": "direct", "valence_top_at": "zone-boundary point k = (0, 0, 1.5)", "conduction_bottom_at": "zone-boundary point k = (0, 0, 1.5)", "least_direct_gap_eV": 2.0, "band_gap_with_spin_orbit_eV": 1.97}, "ground_state": {"method": "r²SCAN+rVV10", "program": "dft", "energy_above_hull_meV_per_atom": 0, "band_gap_eV": 1.59, "magnetic_order": "none"}, "notes_on_the_results": {"notes": ["The gap with spin–orbit coupling is HSE06's, less the 0.03 eV that the coupling takes from the gap in r²SCAN on this structure."]}, "run_times": {"this_property": ["HSE06 single point with band energies (8 atoms, 50 k-points, bands at 4 k-points): 12 s on 16 vCPUs (AMD EPYC).", "r²SCAN single point, 2 runs (8 atoms): 5 s (50 k-points) and 9 s (196 k-points) on 4 vCPUs (Intel Xeon).", "r²SCAN single point with band energies, 2 runs (8 atoms, 50 k-points): 6 s (bands at 12 k-points) and 21 s (bands at 48 k-points) on 4 vCPUs.", "r²SCAN+SOC single point with band energies (8 atoms, 50 k-points, with a search for the band edges over many further k-points): 8 s on 16 vCPUs (AMD EPYC).", "Together these used 8.1 vCPU-minutes.", "Of these, the runs added for a study of the band edges with spin–orbit coupling (methods run: r²SCAN, r²SCAN+SOC) used 4.9 vCPU-minutes.", "A calculation may also rest on runs that weren't added for it."]}}